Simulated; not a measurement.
{"formula": "C24H12B2N4S4", "space_group": "P-1", "property": "refractive index and optical absorption", "method": {"name": "r²SCAN+rVV10 by independent particles, moved to HSE06's gap, without excitons, local fields, phonons or spin–orbit coupling", "program": "dft", "known_error": "In our tests on three crystals of molecules or rare-gas atoms the refractive index was 6 to 9% too high, partly because their relaxed cells are denser than the measured ones."}, "notes": ["Local fields, which are strong in a molecule or a molecular ion, would lower the index most along its bonds, and can halve the birefringence.", "The onsets rest on HSE06's gap, which is too narrow in such crystals, and leave out excitons, which lower a real edge and so take back much of that error, or reverse it. In our two tests, that gap lay 0.3 and 0.4 eV above the measured edge of absorption."], "caution": "The crystal's structure or ground state is in some doubt; see the notes after the results.", "values": {"refractive_index_at_long_wavelengths": 2.16, "electronic_permittivity": 4.89, "refractive_index_at_589_nm": 2.56, "refractive_index_at_589_nm_by_polarisation": {"at 26° from b": 3.87, "nearly perpendicular to the ab plane": 1.59, "at 20° from a": 2.23}, "birefringence_at_long_wavelengths": 1.179, "birefringence_at_589_nm": 2.283, "abbe_number": null, "onset_of_direct_absorption_at_1_per_μm_eV": 1.34, "onset_above_band_gap_eV": 0.26, "onset_of_direct_absorption_at_10_per_μm_eV": 1.97, "direct_absorption_at_589_nm_per_μm": 32, "efficiency_of_an_ideal_solar_cell_0.5_μm_thick_by_direct_absorption_percent": 21.7}, "structure": {"cell": {"a": 7.754, "b": 7.713, "c": 9.538, "alpha": 74.34, "beta": 87.52, "gamma": 84.18}, "sites": [["C", "2i", 0.028, 0.1257, 0.1548], ["C", "2i", 0.0671, 0.9402, 0.2021], ["C", "2i", 0.0634, 0.1759, 0.7837], ["C", "2i", 0.1025, 0.3288, 0.4215], ["C", "2i", 0.1425, 0.8042, 0.8799], ["C", "2i", 0.2336, 0.1081, 0.8169], ["C", "2i", 0.2731, 0.9212, 0.8665], ["C", "2i", 0.2854, 0.3231, 0.4156], ["C", "2i", 0.3189, 0.9924, 0.511], ["C", "2i", 0.3567, 0.4905, 0.3617], ["C", "2i", 0.3917, 0.1621, 0.4578], ["C", "2i", 0.4232, 0.8365, 0.5516], ["H", "2i", 0.0323, 0.321, 0.7472], ["H", "2i", 0.1289, 0.2164, 0.1425], ["H", "2i", 0.1999, 0.8853, 0.227], ["H", "2i", 0.1794, 0.9895, 0.5196], ["H", "2i", 0.3353, 0.1979, 0.8051], ["H", "2i", 0.3661, 0.7096, 0.5921], ["B", "2i", 0.4297, 0.5895, 0.9673], ["N", "2i", 0.0475, 0.6644, 0.5749], ["N", "2i", 0.419, 0.6253, 0.3167], ["S", "2i", 0.2054, 0.5727, 0.9424], ["S", "2i", 0.4819, 0.8202, 0.9149]], "relaxed_in": "r²SCAN+rVV10", "starting_structure": "a measured one from the Crystallography Open Database"}, "ground_state": {"method": "r²SCAN+rVV10", "program": "dft", "energy_above_hull_meV_per_atom": 362, "magnetic_order": "none"}, "notes_on_the_results": {"notes": ["Every transition is moved up by 0.52 eV, which makes the least direct gap 1.15 eV, as in HSE06. The band gap in HSE06 is 1.08 eV, and without phonons nothing is absorbed between the two.", "The transition across r²SCAN+rVV10's least direct gap, at Γ, is forbidden or nearly so: its Kane energy 2|p|²/m is under 0.01 eV. The first transition at that point whose mean Kane energy is 1 eV or more lies 2.37 eV higher.", "Some polarisation reaches 1 per μm at 1.25 eV, and each has done so by 2.76 eV. But they don't all reach it at once until 3.63 eV.", "Up to 8 eV, the mean ε₂, smoothed by 0.1 eV, has peaks of 9.8 at 2.1 eV, 3.4 at 3.6 eV, 5.5 at 5.4 eV and 3.1 at 6.6 eV.", "Light of 589 nm lies above the direct gap, so the index there is the real part of a complex one, which we haven't tested and which can change fast with the wavelength. The mean index doesn't rise from 656 nm to 486, where it is 2.85 and 1.25, so it has no Abbe number.", "The mean indices, the absorption, its onsets and the efficiency are from n and k averaged over the three principal polarisations, whose permittivities are the eigenvalues of the complex tensor. The electronic permittivity is the mean of those eigenvalues in the static limit, and so needn't be the mean index squared. At 589 nm the three polarisations have indices of 1.54, 2.13 and 4.02, and coefficients 4πk/λ of 0.64, 0.57 and 94 per μm. The principal polarisations aren't all linear here, so their indices differ from those of linear ones, which give the birefringence. The onsets that are given for single polarisations are for linear ones, which needn't be these. Where the polarisations differ much, a real film or powder can be far from their mean, depending on its grains' size and orientation. Strong transitions at lower photon energies push at least one polarisation's ε₁ near or below zero there. Local fields and those transitions' lifetimes would move and weaken that resonance, so the values at this wavelength are only rough.", "Sunlight (AM1.5G) offers 44.6 mA/cm² above the band gap of 1.08 eV, of which a film 500 nm thick on a mirror, with no reflection at its front, absorbs 30.3 by direct transitions. With only the radiative loss of a perfect absorber with that gap, a film's efficiency would be 21.7%.", "At photon energies where a polarisation has a negative ε₁ and an ε₂ under 0.05, it reflects light and hardly absorbs it, so its k counts as zero in the absorption, the onsets and the efficiency. That holds for a uniform film, and for these smeared lines, which have no far tails. Lines with tails could absorb much of that light, and so could a film of very fine grains, unless all three ε₁ are negative. Counting that k would raise the efficiency from 21.7 to 24.2%.", "The remaining notes are on the crystal's structure and ground state.", "Its volume ends 5% smaller than in the measured structure from which it began. The calculation leaves out thermal and zero-point expansion.", "In our tests on crystals of molecules, so narrow a gap in r²SCAN+rVV10 was typically 25 to 40% narrower than HSE06's, which may itself be too narrow."]}, "run_times": {"this_property": ["HSE06 single point with band energies (46 atoms, 24 k-points, bands at 4 k-points): 29 s on 32 vCPUs (Intel Xeon).", "r²SCAN+rVV10 single point with independent-particle optics (46 atoms, 72 k-points, 36-point k-mesh for the optics, 203 bands, k·p interpolation between the k-points): 82 s on 16 vCPUs (Intel Xeon).", "r²SCAN+rVV10 single point with independent-particle optics (46 atoms, 72 k-points, 1 k-point for the optics, 57 empty bands): 59 s on 16 vCPUs (Intel Xeon).", "Together these used 53 vCPU-minutes."]}}